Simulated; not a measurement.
{"formula": "Rb3NaAg2H6", "space_group": "P-3m1", "property": "electric field gradients and quadrupole couplings", "method": {"name": "r²SCAN", "program": "dft", "known_error": "In our tests on 74 crystals, 83 quadrupole couplings of various elements lay typically 10% from the measured ones, and within 25% four times in five, though small ones can be far off."}, "notes": ["The gradients are for atoms at rest. Vzz is the tensor's principal value of largest size. A coupling is the size of eQVzz/h, for the isotope's tabulated quadrupole moment Q (Stone, IAEA, INDC(NDS)-0833, 2021). A site's number counts its element's sites in the structure's order.", "Our tests had no ²H.", "The remaining notes are on the crystal's structure and ground state.", "The gap in r²SCAN is typically 20 to 30% too narrow, by our tests."], "values": {"sites": {"Rb1": {"Vzz_1e21_V_per_m2": -5.46, "asymmetry": 0.0, "isotope": "87Rb", "quadrupole_coupling_size_MHz": 17.6, "highest_NQR_line_MHz": 8.81}, "Rb2": {"Vzz_1e21_V_per_m2": 7.25, "asymmetry": 0.0, "isotope": "87Rb", "quadrupole_coupling_size_MHz": 23.4, "highest_NQR_line_MHz": 11.7}, "Na": {"Vzz_1e21_V_per_m2": -0.193, "asymmetry": 0.0, "Vzz_axis": "along c", "isotope": "23Na", "quadrupole_coupling_size_MHz": 0.485, "highest_NQR_line_MHz": 0.243}, "Ag": {"Vzz_1e21_V_per_m2": 36.1, "asymmetry": 0.0}, "H": {"Vzz_1e21_V_per_m2": 0.62, "asymmetry": 0.17, "isotope": "2H", "quadrupole_coupling_size_MHz": 0.043, "highest_NQR_line_MHz": 0.034}}}, "structure": {"cell": {"a": 6.313, "c": 7.377}, "sites": [["Rb", "1a", 0, 0, 0], ["Rb", "2d", "1/3", "2/3", 0.2906], ["Na", "1b", 0, 0, 0.5], ["Ag", "2d", "1/3", "2/3", 0.7264], ["H", "6i", 0.1712, 0.8288, 0.7138]], "relaxed_in": "r²SCAN", "starting_structure": "a calculated one from the Alexandria database"}, "ground_state": {"method": "r²SCAN", "program": "dft", "energy_above_hull_meV_per_atom": 25, "magnetic_order": "none"}, "run_times": {"this_property": ["r²SCAN single point with electric field gradients (12 atoms, 144 k-points): 6 s on 4 vCPUs (Intel Xeon)."]}}